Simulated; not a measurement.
{"formula": "CaRhIn4", "space_group": "Pmma", "property": "Seebeck coefficient against doping and temperature", "of": {"carriers": "holes"}, "method": {"name": "Boltzmann equation at a constant relaxation time, on HSE06's bands with spin–orbit coupling, as our own script fitted them to its levels and r²SCAN's", "program": "The DFT code and BoltzTraP2 26.3.1", "known_error": "In our tests on five undoped semimetals at 300 K, it had the wrong sign in two, and missed the measured coefficients by 8 to 79 μV/K, while it gave another, Fe₂VAl, a false gap of about 1 eV. In later tests with the DFT code on ScAs and WSi₂, whose bands overlap by over 1 eV, it had the right signs, and missed their small coefficients by up to 7 μV/K. Our only test on a doped crystal whose bands overlap by over 0.1 eV in r²SCAN was Cu₃SbSe₄, which is really a semiconductor, and there it missed measured coefficients by up to 370 μV/K. Our checks add no k-points between the lines that a note describes, so a value can occasionally be off by several times what they show, above all where many bands cross near an edge, as in a supercell."}, "notes": ["Each mass is that of one parabolic band with as many holes and the same conductivity or Seebeck coefficient. Those are of the holes alone, and count the undoped crystal's own among them. The Seebeck mass is null where no such band was found.", "The values without an axis are for grains of all orientations side by side.", "While one sign of carrier conducts, the coefficient depends on how the relaxation time changes with energy, and not on its length. The second set of values has scattering in proportion to the density of states, which in doped crystals missed measurements by more, nearly always falling short, and sometimes had the wrong sign. Among undoped semimetals it had the measured sign in CoSi, NbP, NbAs, TaAs and ScAs, but on r²SCAN's bands not in Fe₂VAl.", "The highest power factor is sought among the dopings of 10¹⁷ to 10²¹ per cm³ that give the coefficient the carriers' own sign, and leave the Fermi level within 0.5 eV of the overlap.", "Doping only moves the Fermi level in the static crystal's bands, which is crude at 10²¹ per cm³. Phonon drag and polarons are left out, and whether the crystal can be so doped or so heated isn't calculated."], "caution": "Some of these results are doubtful; see the notes after them.", "structure": {"cell": {"a": 8.681, "b": 4.263, "c": 7.468}, "sites": [["Ca", "2e", 0.25, 0, 0.3992], ["Rh", "2e", 0.25, 0, 0.8073], ["In", "2a", 0, 0, 0], ["In", "2f", 0.25, 0.5, 0.0655], ["In", "4j", 0.0654, 0.5, 0.6863]], "relaxed_in": "r²SCAN", "starting_structure": "a calculated one from the Materials Project"}, "values": {"net_doping_per_cm3": [1e+18, 1e+19, 1e+20, 1e+21], "seebeck_coefficient_microvolt_per_K": {"300 K": [1, 1, 1, 0], "600 K": [2, 2, 2, 1], "900 K": [4, 4, 4, 4]}, "seebeck_coefficient_with_scattering_by_density_of_states_microvolt_per_K": {"300 K": [-11, -11, -12, -18], "600 K": [-20, -20, -21, -29], "900 K": [-24, -25, -26, -35]}, "seebeck_coefficient_by_axis_microvolt_per_K": {"a": {"300 K": [0, 0, 0, 6], "600 K": [1, 1, 2, 13], "900 K": [2, 2, 4, 16]}, "b": {"300 K": [2, 2, 2, 0], "600 K": [4, 4, 4, 1], "900 K": [6, 6, 6, 3]}, "c": {"300 K": [0, 0, 0, -7], "600 K": [0, 0, -1, -8], "900 K": [0, 0, -1, -6]}}, "conductivity_over_relaxation_time_1e18_per_ohm_m_s": {"300 K": [310, 310, 310, 310], "600 K": [310, 310, 310, 310], "900 K": [310, 310, 310, 310]}, "conductivity_over_relaxation_time_by_axis_1e18_per_ohm_m_s": {"a": {"300 K": [200, 200, 200, 210], "600 K": [200, 200, 200, 210], "900 K": [210, 210, 210, 220]}, "b": {"300 K": [480, 480, 480, 490], "600 K": [480, 480, 480, 490], "900 K": [470, 470, 470, 480]}, "c": {"300 K": [250, 250, 250, 240], "600 K": [250, 250, 250, 240], "900 K": [240, 240, 240, 240]}}, "undoped_seebeck_coefficient_microvolt_per_K": {"300 K": 1, "600 K": 2, "900 K": 4}, "undoped_seebeck_coefficient_with_scattering_by_density_of_states_microvolt_per_K": {"300 K": -11, "600 K": -20, "900 K": -24}, "undoped_seebeck_coefficient_by_axis_microvolt_per_K": {"a": {"300 K": 0, "600 K": 1, "900 K": 2}, "b": {"300 K": 2, "600 K": 4, "900 K": 6}, "c": {"300 K": 0, "600 K": 0, "900 K": 0}}, "undoped_conductivity_over_relaxation_time_1e18_per_ohm_m_s": {"300 K": 310, "600 K": 310, "900 K": 310}, "undoped_conductivity_over_relaxation_time_by_axis_1e18_per_ohm_m_s": {"a": {"300 K": 200, "600 K": 200, "900 K": 210}, "b": {"300 K": 480, "600 K": 480, "900 K": 470}, "c": {"300 K": 250, "600 K": 250, "900 K": 240}}, "undoped_carriers_of_each_sign_per_cm3": {"300 K": 3.5e+21, "600 K": 3.5e+21, "900 K": 3.5e+21}, "fermi_level_below_the_valence_band_top_eV": {"300 K": [2.01, 2.01, 2.02, 2.12], "600 K": [2.0, 2.0, 2.01, 2.11], "900 K": [1.99, 1.99, 2.0, 2.1]}, "conductivity_mass_in_electron_masses": {"300 K": [0.53, 0.53, 0.53, 0.61], "600 K": [0.53, 0.53, 0.54, 0.61], "900 K": [0.53, 0.53, 0.54, 0.61]}, "seebeck_mass_in_electron_masses": {"300 K": [null, null, null, null], "600 K": [null, null, null, null], "900 K": [null, null, null, null]}, "highest_power_factor_over_relaxation_time_1e10_W_per_m_K2_s": {"300 K": null, "600 K": null, "900 K": null}, "doping_at_that_power_factor_per_cm3": {"300 K": null, "600 K": null, "900 K": null}, "seebeck_coefficient_at_that_power_factor_microvolt_per_K": {"300 K": null, "600 K": null, "900 K": null}, "overlap_of_these_bands_eV": 3.35}, "ground_state": {"method": "r²SCAN", "program": "dft", "energy_above_hull_meV_per_atom": 0, "magnetic_order": "none"}, "notes_on_the_results": {"notes": ["The bands are r²SCAN's, corrected by a fit to HSE06's own levels at 63 k-points. Near the edges the fit misses a point that is left out of it by about 17 meV, on average.", "The bands have an overlap of 3.35 eV, against an overlap of 2.90 eV in r²SCAN with spin–orbit coupling. A narrow gap or an overlap can change much with the method, and these results with it. HSE06 was made self-consistent on a thin k-mesh, which can widen a narrow gap by about 0.05 eV.", "Within 0.3 eV of their top, the valence bands have maxima at Γ (one valley).", "The sums count the calculated bands' states within 1.2 eV of the band edges, with BoltzTraP2's limit on the Fermi function's argument (fd._FD_XMAX) set to 60. For the second set, our script finds the mean squared velocity at each energy in bins of 0.005 meV, on up to eight randomly shifted k-meshes.", "BoltzTraP2 interpolated the bands from 2,489 k-points that symmetry leaves distinct, and misses further points in and around the overlap by about 3 meV. The crystal's lattice planes lie up to 8.7 Å apart, so each k-point near a band edge was put on a line of 12 across the zone, at right angles to those planes. As a check, the sums were repeated with lines of half as many, and with a Fourier series that is smoother from one line to the next, and on a coarser mesh of the interpolated bands, each time with other random shifts. That changes the given tables of Seebeck coefficients and conductivities by 4% or less, with a coefficient's size taken as at least 86 μV/K and at most 500. Any that it changes by over 5%, or doesn't give, is null, as is an axis's coefficient wherever its conductivity is. So is any mass or power factor that rests on one, or itself changes by over 10%, or whose best doping isn't settled.", "If the real crystal has a gap, even HSE06 may leave it too narrow or closed, since the structure was relaxed without one, which can move the bonds that set it.", "The undoped crystal's own electrons and holes change the coefficient by 10 μV/K or more up to 10²¹ per cm³ at 300 K, up to 10²¹ at 600 K and up to 10²¹ at 900 K, and the second set's often at heavier doping and lower temperature too. Those values hang on the overlap, and on giving electrons and holes the same relaxation time.", "The undoped values hang on the overlap, and the coefficient above all on the assumption that electrons and holes have the same relaxation time. At 300, 600 and 900 K the two sets disagree even in its sign, so the bands alone don't settle it."]}, "run_times": {"this_property": ["r²SCAN+SOC single point with band energies, 33 runs (12 atoms, 200 k-points): from 27 s (bands at 9 k-points) to 6.5 min (bands at 89 k-points) on 16 vCPUs, summing to 65 min.", "Gaussian-process model of a hybrid's correction to the bands, 5 runs: 1 to 2 s each on 4 vCPUs (AMD EPYC), summing to 9 s.", "HSE06+SOC single point with band energies, 5 runs (12 atoms, 16 k-points, light settings): from 11 min (bands at 9 k-points) to 17 min (bands at 12 k-points) on 16 vCPUs (AMD EPYC), summing to 70 min.", "BoltzTraP2, band interpolation and Boltzmann transport, 4 runs (12 atoms, 25 bands): from 63 s (1,847 irreducible k-points) to 2.8 min (2,489 irreducible k-points) on 4 vCPUs, summing to 6.7 min.", "BoltzTraP2, band interpolation and search for valleys (12 atoms, 25 bands, 716 irreducible k-points): 13 s on 4 vCPUs (AMD EPYC).", "Together these used 36 vCPU-hours."]}}